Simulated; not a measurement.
{"material": "amorphous SiO₂/largely crystalline HfO₂ with an oxide layer of 75% Li and 25% Pb", "family": "dipole layers between amorphous silica and largely crystalline hafnia", "design": {"dopant": "Li", "codopant": "Pb", "share": 25}, "added_cations_1e14_per_cm2": {"Li": 5.44, "Pb": 1.81}, "method": "Learned potentials made this structure. NEP89 quenched the two films, and PET-MAD relaxed them, and then, with every mass set to 25 u, melted the middle of the stack at 5000 K, held it at 3200 K for 4.5 ps, cooled it to 1400 K in 9 ps and then to 100 K, and relaxed it. r²SCAN at 500 eV (PAW, Γ point, dipole correction) then relaxed it for up to 12 steps, towards 0.12 eV/Å. Atoms tagged 0 stayed where the potentials put them, and those tagged 2 moved as one body. The undoped stacks' and crystalline oxides' values were calculated beforehand in the DFT code, with the same PAW files. A threshold shift is the vacuum step of a blank, which is the same stack with a layer of HfO₂, less this stack's.", "check_against_measurements": "This method missed its check: for six elements, differences between mean shifts were 0.32 V off, where 0.25 was allowed and predicting no change gives 0.44. That supports a large change's direction, and not its size. The other quantities are unchecked. No measured shift was compared for Li. No measured shift was compared for Pb.", "limits": "There is no silicon channel, gate metal or fixed charge, and the layer was put at the interface by hand. The potentials have no explicit long-range electrostatics. PET-MAD's energies favour large dipoles more than r²SCAN's do, so it probably exaggerates differences between layers. The slab's free faces can set its gap. The melt's height is fixed by an assumed volume for each oxide, which the added thickness mostly repeats.", "note": "This is one small glass. Its step scatters from glass to glass by 0.6 to 1.2 V, depending on the layer, so only the mean of many is a prediction. A state's shares are as the DFT code divides it among the atoms, and another division would give other shares.", "zero_of_the_shifts": "The blank only adds HfO₂ to HfO₂, which should shift nothing, yet its vacuum step lies 0.26 ± 0.05 V from that of the stack with no layer, for an unknown cause. So the zero of these shifts is unsure by about that much, and those from the blank were mostly more negative than the measured ones.", "threshold_shift_of_all_cells_V": {"mean": -0.996, "standard_error": 0.079, "cells": 126, "mean_from_the_stack_with_no_layer": -0.726}, "r2SCAN": {"vacuum_step_hafnia_less_silica_eV": -1.226, "slab_gap_eV": 4.207, "highest_filled_state_shares": {"O": 0.76, "Si": 0.02, "Hf": 0.02, "Li": 0.01, "Pb": 0.19}, "lowest_empty_state_shares": {"O": 0.39, "Si": 0.0, "Hf": 0.59, "Li": 0.0, "Pb": 0.02}, "threshold_shift_V": -0.599, "largest_force_left_eV_per_angstrom": 0.29, "dopants": {"Li": {"effective_coordination_number": 3.35, "oxygen_bond_angstrom": 2.016, "share_of_its_oxygens_on_Si": 0.48, "share_of_its_oxygens_on_Hf": 0.76}, "Pb": {"effective_coordination_number": 3.26, "oxygen_bond_angstrom": 2.317, "share_of_its_oxygens_on_Si": 0.62, "share_of_its_oxygens_on_Hf": 0.62}}, "Si_O_Si_bridges": 39, "oxygens_on_one_Si": 18, "O_O_bonds": 0}, "structure_from_the_learned_potentials": {"cell_angstrom": [10.5, 10.5, 28.0], "elements": "O Si O O O O O O Si Si O O O Si O O O Si O O Si O O O Si Si O Si Si Si Si O O O O O O Si Si O Si O Si O O O O O Si Si O O O Si O O O Si O O Si O Si O O Si Si O O O O O Hf O O O Hf O O O O O O O O O Hf O Hf O O O O O O O Hf O O O O O Hf O Hf O O O Hf O Hf Hf Hf O O O Hf O Hf Hf O O O Hf Hf O Hf O Hf O O Hf O O O Hf O Hf Hf Hf O Hf O O Li Li O Pb Pb O O Li Li Li Li O O", "tags": "1100001100011111010100011011000110001000100101011100010010010101011010002121112222112222121221221112211112122222121211112112212221221111121221111111111111111", "positions_angstrom": [[1.124, 2.146, 12.756], [0.769, 1.186, 9.383], [7.84, 9.416, 5.732], [8.157, 5.403, 7.522], [1.144, 0.239, 5.979], [3.814, 4.537, 5.72], [6.464, 0.738, 10.107], [5.32, 2.873, 10.801], [5.002, 1.686, 6.254], [2.759, 5.348, 6.682], [5.724, 2.92, 5.509], [5.355, 3.468, 14.249], [4.094, 10.439, 9.416], [5.801, 1.383, 11.454], [6.742, 1.74, 12.718], [7.652, 2.53, 15.145], [7.448, 3.324, 9.03], [8.928, 5.015, 11.333], [1.737, 1.59, 8.101], [4.547, 0.524, 11.983], [8.158, 5.497, 5.894], [0.932, 2.723, 5.781], [3.029, 6.828, 6.101], [9.35, 5.076, 9.786], [9.823, 7.756, 11.648], [9.995, 9.21, 8.785], [9.711, 8.57, 10.243], [0.858, 3.3, 11.696], [6.322, 9.556, 6.298], [4.019, 7.942, 6.716], [8.679, 4.283, 8.572], [9.054, 6.856, 14.697], [8.688, 6.536, 11.837], [1.177, 5.092, 6.581], [6.14, 9.698, 7.916], [0.122, 8.522, 5.736], [2.11, 4.391, 11.569], [4.744, 5.787, 8.578], [5.435, 4.437, 5.963], [9.903, 0.354, 8.834], [9.096, 8.504, 14.482], [5.652, 0.36, 5.638], [0.051, 3.935, 6.359], [9.338, 8.766, 12.838], [9.838, 3.474, 7.754], [5.396, 5.236, 9.96], [8.956, 8.503, 7.772], [1.459, 0.172, 10.478], [1.354, 2.533, 17.038], [6.43, 3.932, 10.231], [4.578, 7.365, 8.153], [5.369, 8.294, 5.884], [9.338, 4.465, 5.405], [6.344, 2.154, 14.296], [8.583, 6.984, 5.494], [2.973, 9.179, 6.626], [0.527, 2.576, 10.226], [1.333, 9.26, 6.583], [5.412, 1.902, 7.8], [10.018, 4.171, 12.143], [9.041, 8.372, 6.15], [7.422, 4.378, 11.438], [1.845, 1.586, 6.481], [1.927, 6.968, 14.122], [5.596, 4.886, 7.525], [4.981, 5.038, 14.699], [5.491, 0.45, 8.794], [3.397, 1.702, 6.072], [9.475, 2.71, 19.07], [3.217, 5.222, 8.265], [0.969, 8.95, 8.139], [6.674, 5.241, 5.264], [6.487, 7.801, 22.309], [4.271, 5.681, 13.367], [10.444, 6.063, 22.683], [1.261, 6.154, 18.756], [0.092, 7.875, 18.445], [6.758, 2.832, 18.226], [2.386, 9.559, 22.73], [5.19, 9.55, 22.679], [2.704, 4.303, 20.906], [10.485, 4.314, 20.719], [3.789, 9.4, 19.093], [3.16, 9.843, 15.957], [2.386, 6.053, 22.724], [7.96, 0.804, 20.918], [6.486, 0.802, 22.306], [7.632, 9.555, 22.736], [2.878, 6.087, 17.308], [10.491, 0.806, 20.722], [2.45, 1.819, 16.152], [10.436, 2.566, 22.673], [2.71, 0.804, 20.914], [10.336, 1.988, 16.728], [5.241, 7.796, 20.721], [7.963, 7.808, 20.925], [3.146, 9.786, 11.164], [6.448, 5.77, 15.059], [1.38, 7.391, 16.611], [5.233, 4.3, 20.713], [2.38, 2.558, 22.724], [4.164, 7.568, 16.883], [6.241, 0.9, 18.736], [1.05, 9.744, 18.057], [1.812, 8.769, 14.969], [10.493, 7.82, 20.73], [7.723, 9.078, 15.099], [7.957, 4.31, 20.913], [3.824, 6.053, 21.196], [7.627, 2.555, 22.724], [9.075, 6.058, 21.209], [1.236, 4.307, 22.302], [2.585, 6.358, 12.374], [5.239, 0.797, 20.718], [2.267, 9.816, 13.147], [5.189, 6.046, 22.675], [5.208, 7.818, 18.526], [6.284, 9.5, 18.042], [10.412, 4.637, 18.678], [7.921, 6.272, 16.565], [5.185, 2.554, 22.672], [9.097, 7.755, 17.151], [6.59, 6.414, 17.987], [1.242, 7.808, 22.312], [1.237, 0.807, 22.307], [3.968, 6.126, 19.037], [3.826, 9.554, 21.201], [7.632, 6.052, 22.734], [9.07, 2.559, 21.199], [9.255, 6.138, 19.148], [10.442, 9.566, 22.693], [3.82, 2.554, 21.195], [8.232, 0.764, 17.718], [4.49, 1.379, 18.139], [9.313, 9.476, 19.182], [8.314, 2.652, 16.995], [3.93, 4.997, 15.939], [6.482, 4.303, 22.301], [10.183, 0.71, 18.593], [9.079, 9.559, 21.213], [2.711, 7.806, 20.918], [2.943, 0.178, 17.762], [10.416, 9.261, 15.064], [1.394, 4.144, 17.21], [3.521, 3.762, 10.474], [0.389, 6.335, 15.204], [1.61, 1.758, 18.487], [3.12, 1.697, 14.028], [5.455, 9.22, 14.902], [9.012, 4.63, 16.992], [0.74, 7.046, 11.73], [8.037, 9.399, 17.23], [7.623, 6.2, 13.579], [6.079, 4.57, 18.933], [0.676, 0.33, 12.496], [5.502, 0.934, 14.927], [3.417, 7.842, 11.343]]}, "structure_after_r2SCAN": {"cell_angstrom": [10.5, 10.5, 28.0], "elements": "O Si O O O O O O Si Si O O O Si O O O Si O O Si O O O Si Si O Si Si Si Si O O O O O O Si Si O Si O Si O O O O O Si Si O O O Si O O O Si O O Si O Si O O Si Si O O O O O Hf O O O Hf O O O O O O O O O Hf O Hf O O O O O O O Hf O O O O O Hf O Hf O O O Hf O Hf Hf Hf O O O Hf O Hf Hf O O O Hf Hf O Hf O Hf O O Hf O O O Hf O Hf Hf Hf O Hf O O Li Li O Pb Pb O O Li Li Li Li O O", "tags": "1100001100011111010100011011000110001000100101011100010010010101011010002121112222112222121221221112211112122222121211112112212221221111121221111111111111111", "positions_angstrom": [[1.131, 2.165, 12.754], [0.771, 1.193, 9.385], [7.84, 9.416, 5.732], [8.157, 5.403, 7.522], [1.144, 0.239, 5.979], [3.814, 4.537, 5.72], [6.545, 0.757, 10.037], [5.3, 2.851, 10.724], [5.002, 1.686, 6.254], [2.759, 5.348, 6.682], [5.724, 2.92, 5.509], [5.431, 3.865, 13.996], [4.12, 10.515, 9.361], [5.836, 1.371, 11.366], [6.723, 1.854, 12.616], [7.904, 3.23, 14.539], [7.448, 3.324, 9.03], [8.918, 5.042, 11.333], [1.737, 1.59, 8.101], [4.709, 0.382, 11.926], [8.158, 5.497, 5.894], [0.932, 2.723, 5.781], [3.029, 6.828, 6.101], [9.341, 5.087, 9.782], [9.851, 7.801, 11.618], [9.995, 9.21, 8.785], [9.774, 8.438, 10.15], [0.862, 3.325, 11.69], [6.322, 9.556, 6.298], [4.019, 7.942, 6.716], [8.679, 4.283, 8.572], [9.05, 7.393, 14.498], [8.71, 6.584, 11.814], [1.177, 5.092, 6.581], [6.14, 9.698, 7.916], [0.122, 8.522, 5.736], [2.13, 4.41, 11.595], [4.744, 5.787, 8.578], [5.435, 4.437, 5.963], [9.903, 0.354, 8.834], [9.261, 9.022, 14.235], [5.652, 0.36, 5.638], [0.051, 3.935, 6.359], [9.395, 9.028, 12.566], [9.838, 3.474, 7.754], [5.384, 5.235, 9.958], [8.956, 8.503, 7.772], [1.491, 0.176, 10.426], [1.285, 3.214, 16.436], [6.422, 3.938, 10.219], [4.578, 7.365, 8.153], [5.369, 8.294, 5.884], [9.338, 4.465, 5.405], [6.491, 2.631, 14.069], [8.583, 6.984, 5.494], [2.973, 9.179, 6.626], [0.541, 2.596, 10.221], [1.333, 9.26, 6.583], [5.412, 1.902, 7.8], [10.022, 4.196, 12.124], [9.041, 8.372, 6.15], [7.409, 4.411, 11.416], [1.845, 1.586, 6.481], [2.155, 7.113, 14.123], [5.596, 4.886, 7.525], [5.135, 5.421, 14.513], [5.529, 0.477, 8.763], [3.397, 1.702, 6.072], [9.404, 3.358, 18.501], [3.217, 5.222, 8.265], [0.969, 8.95, 8.139], [6.674, 5.241, 5.264], [6.443, 8.455, 21.728], [4.423, 6.022, 13.175], [10.399, 6.717, 22.101], [1.264, 6.696, 18.378], [0.079, 8.535, 17.962], [6.644, 3.496, 17.546], [2.341, 10.213, 22.148], [5.146, 10.204, 22.097], [2.66, 4.958, 20.324], [10.44, 4.969, 20.138], [3.75, 10.117, 18.527], [3.175, 10.662, 15.485], [2.342, 6.707, 22.142], [7.915, 1.459, 20.337], [6.441, 1.456, 21.724], [7.587, 10.209, 22.154], [2.761, 6.559, 16.807], [10.446, 1.46, 20.141], [2.482, 2.569, 15.661], [10.391, 3.22, 22.092], [2.665, 1.458, 20.333], [10.309, 2.598, 16.133], [5.196, 8.45, 20.139], [7.918, 8.463, 20.343], [3.184, 9.769, 11.049], [6.579, 6.158, 14.872], [1.16, 7.869, 16.282], [5.189, 4.955, 20.131], [2.335, 3.212, 22.143], [3.776, 8.253, 16.302], [6.106, 1.618, 18.057], [1.064, 10.418, 17.569], [2.108, 9.05, 14.824], [10.448, 8.474, 20.148], [7.982, 9.877, 14.693], [7.912, 4.964, 20.331], [3.78, 6.707, 20.614], [7.582, 3.209, 22.143], [9.03, 6.713, 20.627], [1.192, 4.961, 21.721], [2.645, 6.444, 12.32], [5.195, 1.451, 20.136], [2.433, 9.856, 12.951], [5.144, 6.7, 22.093], [4.994, 8.513, 17.928], [6.081, 10.188, 17.251], [10.414, 5.254, 18.127], [8.013, 6.903, 16.363], [5.14, 3.208, 22.09], [9.06, 8.544, 16.703], [6.457, 7.228, 17.498], [1.198, 8.463, 21.731], [1.192, 1.462, 21.726], [3.941, 6.743, 18.447], [3.781, 10.208, 20.62], [7.587, 6.706, 22.152], [9.025, 3.213, 20.618], [9.165, 6.765, 18.481], [10.397, 10.221, 22.112], [3.776, 3.209, 20.613], [8.185, 1.428, 17.196], [4.293, 2.244, 17.853], [9.28, 10.144, 18.625], [8.306, 3.313, 16.453], [4.146, 5.444, 15.806], [6.438, 4.957, 21.719], [10.126, 1.375, 18.029], [9.034, 10.213, 20.632], [2.666, 8.46, 20.336], [2.86, 0.978, 17.281], [10.706, 9.696, 14.586], [1.296, 4.836, 16.54], [3.511, 3.81, 10.422], [0.346, 6.67, 14.844], [1.496, 2.533, 17.941], [3.204, 1.877, 13.712], [5.743, 9.917, 14.699], [9.088, 5.21, 16.474], [0.731, 7.075, 11.879], [8.004, 10.107, 16.717], [7.668, 6.618, 13.434], [5.56, 5.28, 18.127], [0.645, 0.257, 12.703], [5.868, 1.561, 15.122], [3.359, 7.816, 11.093]]}, "run_times": ["melt and quench of 2 cells with the learned potential PET-MAD, 64 runs (157 atoms): 3,296 to 5,521 s each on 4 vCPUs (AMD EPYC, Intel Xeon).", "r²SCAN relaxation, 126 runs (157 atoms): 100 to 691 s each on 16 vCPUs (AMD EPYC, Intel Xeon).", "HSE06 single point, 4 runs (157 atoms): 333 to 671 s each on 16 vCPUs (AMD EPYC, Intel Xeon)."]}